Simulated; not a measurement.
{"formula": "ZrPd7Al2", "space_group": "I4/mmm", "property": "relaxed structure and formation energy", "method": {"name": "r²SCAN", "program": "dft", "known_error": "On alloys and other crystals with few anions or none in our tests, it missed measured formation enthalpies by 0.05 eV per atom and volumes by 1.5% on average. Its competing phases and elements may have used any of our builds. Put on one zero, their energies agreed within 0.13 meV per atom in nine of ten, but about one magnetic run in fifty ended in another state."}, "notes": ["A learned potential took the relaxation's first steps, and DFT finished it. No distortion of lower symmetry was looked for, except any that an order of spins or orbitals brings, so the crystal may be unstable against one.", "The hull is built from a list of measured and predicted phases of these elements, in the same method. Most of those were relaxed by a learned potential and then loosely by DFT, which in a few left the potential's cell as it was.", "In our tests the cohesive energies of 22 transition metals missed by 0.4 eV per atom on average, and a compound carries its elements' errors in proportion.", "The states at the Fermi level are averaged over about 0.1 eV.", "A label such as Pd1 counts that element's sites, in the structure's order.", "The formation energy is relative to ω-Zr (lower in r²SCAN than its usual form), fcc Pd (ferromagnetic in r²SCAN, unlike the real metal; the moments lower that metal by about 10 meV per Pd atom) and fcc Al.", "Our list of phases has no other structure of this formula, so none was compared."], "structure": {"cell": {"a": 4.037, "c": 19.684}, "sites": [["Zr", "2a", 0, 0, 0], ["Pd", "2b", 0, 0, 0.5], ["Pd", "4d", 0, 0.5, 0.25], ["Pd", "8g", 0, 0.5, 0.1003], ["Al", "4e", 0, 0, 0.3247]], "relaxed_in": "r²SCAN", "before_relaxation": {"source": "a calculated one from the Alexandria database", "space_group": "I4/mmm", "cell": {"a": 4.067, "c": 19.94}, "sites": [["Zr", "2a", 0, 0, 0], ["Pd", "2b", 0, 0, 0.5], ["Pd", "4d", 0, 0.5, 0.25], ["Pd", "8g", 0, 0.5, 0.1003], ["Al", "4e", 0, 0, 0.3249]]}}, "values": {"formation_energy_eV_per_atom": -0.746, "energy_above_hull_meV_per_atom": 89, "cohesive_energy_eV_per_atom": 4.9, "band_gap_eV": 0.0, "states_at_fermi_level_per_eV_per_atom": 0.35, "unenhanced_sommerfeld_coefficient_mJ_per_K2_per_mol_of_atoms": 0.82, "density_g_per_cm3": 9.22, "volume_Å3_per_atom": 16.04, "magnetic_order": "none", "dimensions_of_bonding": 3, "is_polar": false, "nearest_neighbours_Å": {"Pd–Al": 2.5, "Pd–Pd": 2.82, "Zr–Pd": 2.82}, "neighbours": {"Zr": "12 Pd (8 at 2.82 and 4 at 2.85 Å) [cuboctahedron]", "Pd1": "8 Pd at 2.82 Å and 4 Zr at 2.85 Å [cuboctahedron]", "Pd2": "4 Al at 2.50 Å and 6 Pd (4 at 2.85 and 2 at 2.95 Å)", "Pd3": "2 Al at 2.50 Å (108° apart), 2 Zr at 2.82 Å and 7 Pd (2 at 2.82, 4 at 2.85 and 1 at 2.95 Å)", "Al": "8 Pd at 2.50 Å [cube]"}, "lowest_mixture_of_other_formulas": [{"formula": "Pd2Al", "space_group": "Pnma", "share_of_atoms": 0.6, "formation_energy_eV_per_atom": -0.828, "structure_is_from": "the Materials Project"}, {"formula": "ZrPd3", "space_group": "P6_3/mmc", "share_of_atoms": 0.4, "formation_energy_eV_per_atom": -0.847, "structure_is_from": "the Materials Project"}], "energy_above_that_mixture_meV_per_atom": 89}, "notes_on_the_results": {"notes": ["No lower state came from starting with parallel spins."]}, "run_times": {"relaxation_and_ground_state": ["The learned potential PET-MAD, first guess at the structure, which DFT may not use (10 atoms): 8 s on 4 vCPUs (AMD EPYC).", "r²SCAN single point, 5 runs (10 atoms): from 7 s (64 k-points, spin-polarised) to 25 s (576 k-points) on 4 vCPUs, summing to 60 s.", "r²SCAN relaxation (10 atoms, 243 k-points, 6 steps): 9 s on 4 vCPUs (AMD EPYC).", "r²SCAN single point with band energies (10 atoms, 288 k-points, bands at 157 k-points): 7 s on 16 vCPUs (AMD EPYC).", "Together these used 7.0 vCPU-minutes."]}}